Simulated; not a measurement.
{"formula": "Ba2PdPt4Sb3", "space_group": "P-4m2", "property": "optical response and colour of a metal", "method": {"name": "r²SCAN", "program": "dft", "known_error": "In our tests on 21 metals, its reflectance near 633 nm missed the measured one by 4 percentage points in the median, but by 19 to 28 in copper, TiN and AuAl₂, and in an earlier test by 38 in VN."}, "notes": ["The spectrum is that of independent particles, without local fields or spin–orbit coupling. The free electrons' damping isn't calculated, but taken as 0.1 eV. The transitions between bands are smeared by 0.1 eV, and their lifetimes, which would smooth peaks and dips, are left out.", "A reflectance is a flat surface's at normal incidence, and the colour is that of its mirror reflection in daylight. They and ε are means over polarisations. The film is free-standing and has that mean ε, and the sunlight is AM1.5G. The sphere is far smaller than the wavelength, and a value for a range is a mean over photon energy. The dip is the lowest clear local minimum from 390 to 750 nm, and its place is only rough.", "The lowest plasmon is taken as the first energy at which ε₁ rises through zero with an ε₂ under 2, or under 5 if that zero is sharp. The strongest peak of energy loss can lie far higher. Over 8 eV ε₁ often grazes zero, so the plasmon can be many eV wide, and another zero could have counted. Its energy hasn't been tested against measurement."], "values": {"unscreened_plasma_energy_of_free_electrons_eV": 3.86, "least_unscreened_plasma_energy_over_polarisations_eV": 2.91, "polarisation_of_plasmon_and_onset": "across c", "lowest_plasmon_eV": 12.16, "interband_onset_eV": null, "reflectance_percent": {"450 nm": 44, "550 nm": 51, "633 nm": 46, "650 nm": 46}, "permittivity_at_633_nm": {"ε1": 2.9, "ε2": 13}, "dip_in_reflectance": {"wavelength_nm": 700, "reflectance_percent": 44}, "interband_ε2": {"0.5 eV": 40, "0.75 eV": 23, "1 eV": 16, "1.25 eV": 15, "1.5 eV": 17, "2 eV": 13, "3 eV": 8.3, "5 eV": 6.1}, "colour_CIELAB": {"L*": 76, "a*": -7, "b*": 5, "C*": 8}, "sunlight_absorbed_by_an_opaque_piece_percent": 48, "daylight_through_a_10_nm_film_percent": 30, "width_of_hyperbolic_range_eV": 0.0, "absorption_of_a_small_sphere_in_water_um2_per_um3": {"400 to 700 nm": 21, "700 to 1350 nm": 8.6}, "mean_interband_ε2_from_800_to_2500_nm": 21}, "structure": {"cell": {"a": 4.717, "c": 10.539}, "sites": [["Ba", "2g", 0, 0.5, 0.2429], ["Pd", "1a", 0, 0, 0], ["Pt", "1c", 0.5, 0.5, 0.5], ["Pt", "1d", 0, 0, 0.5], ["Pt", "2g", 0, 0.5, 0.8757], ["Sb", "1b", 0.5, 0.5, 0], ["Sb", "2g", 0, 0.5, 0.625]], "relaxed_in": "r²SCAN", "starting_structure": "a calculated one from the Alexandria database"}, "ground_state": {"method": "r²SCAN", "program": "dft", "energy_above_hull_meV_per_atom": 32, "magnetic_order": "none"}, "notes_on_the_results": {"notes": ["The free electrons' plasma energy is 3.86 eV (4.3 across c and 2.9 along c). The plasmon is given for light polarised across c, where the crystal conducts best. That polarisation's ε₁ first rises through zero at 1.29 eV, but with an ε₂ of 13 that is too damped to count as a plasmon. The lowest zero that is sharp, or has little loss, is the plasmon at 12.16 eV.", "For light polarised across c, the ε₂ of the transitions between bands is already over 1 at 0.3 eV, the lowest energy that is looked at, so no onset is given. A clear window, in which it stays under 1 just above the plasmon, is looked for only where the plasmon lies under 5 eV.", "At 633 nm, by axis, ε is 7.3 + 13i across c and −5.9 + 15i along c. Depending on the polarisation, it reflects 40% across c and 58% along c, a contrast of 18 points.", "Between 0.5 and 5 eV, a small sphere of it in water absorbs with its most prominent peak at 2.76 eV, where its cross-section for each volume is 34 μm² per μm³ and ε is −1.0 + 4.9i for the polarisation that absorbs most. By 5 eV that cross-section has risen further, to 51. The sphere's plasmon needs ε₁ near −3.5 and a small ε₂.", "From 1.46 eV to 2.47 eV, ε₁ is negative for one polarisation and positive for another, and that is the widest of several such stretches. But to count as hyperbolic it has to be larger in size than ε₂ in both, and no such range is 0.05 eV wide. Within that stretch it comes nearest at 2.19 eV, where ε is 7.2 + 16i across c and −5.6 + 13i along c."]}, "run_times": {"this_property": ["r²SCAN single point with independent-particle optics (10 atoms, 256 k-points, 128-point k-mesh for the optics, 182 bands, k·p interpolation between the k-points): 2.5 min on 4 vCPUs (AMD EPYC)."]}}